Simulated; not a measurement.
{"formula": "NaTlCdCl6", "space_group": "P-31c", "property": "spin–orbit splittings at the band edges", "method": {"name": "r²SCAN with spin–orbit coupling", "program": "dft", "known_error": "In our tests on 11 semiconductors with no atom heavier than tellurium, r²SCAN's split-off energies were typically 5% under the measured ones (in Carrier and Wei, arXiv:cond-mat/0403409), while its gaps are usually too narrow, and its spin splittings have had only one test against measurement (Sakano et al., arXiv:1205.3005)."}, "notes": ["The bands, and so the gap, were made self-consistent with spin–orbit coupling, with no atom moved.", "The crystal has an inversion, which with time reversal keeps every level twofold, so no band's spins are split.", "Coordinates of k are in the reciprocal axes of the conventional cell.", "The remaining notes are on the crystal's structure and ground state.", "The gap of a halide in r²SCAN+rVV10 is typically 25 to 35% too narrow, by our tests."], "structure": {"cell": {"a": 6.64, "c": 12.101}, "sites": [["Na", "2b", 0, 0, 0], ["Tl", "2c", "1/3", "2/3", 0.25], ["Cd", "2d", "2/3", "1/3", 0.25], ["Cl", "12i", 0.0025, 0.3528, 0.1278]], "relaxed_in": "r²SCAN+rVV10", "starting_structure": "a calculated one from the Alexandria database"}, "values": {"r²SCAN_gap_without_the_coupling_eV": 2.81, "r²SCAN_gap_with_the_coupling_eV": 2.82, "valence_top_at": "near k = (0.33, −0.17, 0.33)", "conduction_bottom_at": "Γ", "valence_spin_splitting_meV": 0, "valence_spin_splitting_coefficient_α_eV_Å": 0, "conduction_spin_splitting_meV": 0, "conduction_spin_splitting_coefficient_α_eV_Å": 0}, "ground_state": {"method": "r²SCAN+rVV10", "program": "dft", "energy_above_hull_meV_per_atom": 0, "magnetic_order": "none"}, "notes_on_the_results": {"notes": ["Without the coupling, neither edge is a threefold level that lies clear of the other bands, so no split-off energy is given."]}, "run_times": {"this_property": ["r²SCAN single point, 2 runs (18 atoms): 5 s (32 k-points) and 8 s (108 k-points) on 4 vCPUs (AMD EPYC).", "r²SCAN single point with band energies (18 atoms, 32 k-points, bands at 31 k-points): 4 s on 16 vCPUs (AMD EPYC).", "r²SCAN single point with band energies (18 atoms, 32 k-points, bands at 10 k-points): 6 s on 4 vCPUs (AMD EPYC).", "r²SCAN+SOC single point with band energies (18 atoms, 32 k-points, with a search for the band edges over many further k-points): 12 s on 16 vCPUs (Intel Xeon).", "Together these used 5.5 vCPU-minutes."]}}